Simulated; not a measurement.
{"formula": "SrAu2", "space_group": "Imma", "property": "Seebeck coefficient against doping and temperature", "of": {"carriers": "holes"}, "method": {"name": "Boltzmann equation at a constant relaxation time, on r²SCAN's bands with spin–orbit coupling", "program": "The DFT code and BoltzTraP2 26.3.1", "known_error": "In our tests on six undoped semimetals at 300 K, it had the wrong sign in four, and missed the measured coefficients by 9 to 177 μV/K. In later tests with the DFT code on ScAs and WSi₂, whose bands overlap by over 1 eV, it had the right signs, and missed their small coefficients by up to 7 μV/K. Our only test on a doped crystal whose bands overlap by over 0.1 eV in r²SCAN was Cu₃SbSe₄, which is really a semiconductor, and there it missed measured coefficients by up to 340 μV/K."}, "notes": ["Each mass is that of one parabolic band with as many holes and the same conductivity or Seebeck coefficient. Those are of the holes alone, and count the undoped crystal's own among them.", "The values without an axis are for grains of all orientations side by side.", "While one sign of carrier conducts, the coefficient depends on how the relaxation time changes with energy, and not on its length. The second set of values has scattering in proportion to the density of states, which in doped crystals missed measurements by more, nearly always falling short, and sometimes had the wrong sign. Among undoped semimetals it had the measured sign in CoSi, NbP, NbAs, TaAs and ScAs, but on r²SCAN's bands not in Fe₂VAl.", "Doping only moves the Fermi level in the static crystal's bands, which is crude at 10²¹ per cm³. Phonon drag and polarons are left out, and whether the crystal can be so doped or so heated isn't calculated."], "caution": "Some of these results are doubtful; see the notes after them.", "values": {"seebeck_coefficient_microvolt_per_K": null}, "structure": {"cell": {"a": 4.761, "b": 7.549, "c": 8.247}, "sites": [["Sr", "4e", 0, 0.25, 0.0365], ["Au", "8h", 0, 0.0418, 0.6638]], "relaxed_in": "r²SCAN", "starting_structure": "a measured one from the Crystallography Open Database"}, "ground_state": {"method": "r²SCAN", "program": "dft", "energy_above_hull_meV_per_atom": 0, "magnetic_order": "none"}, "notes_on_the_results": {"notes": ["The interpolation misses further points by about 18 meV, which is more than our check allows. So the figures are only a guide, and aren't counted as this crystal's values.", "The undoped crystal's own electrons and holes change the coefficient by 10 μV/K or more up to 10²¹ per cm³ at 300 K, up to 10²¹ at 600 K and up to 10²¹ at 900 K, and the second set's often at heavier doping and lower temperature too. Those values, of which some even have their sign reversed, hang on the overlap, and on giving electrons and holes the same relaxation time. r²SCAN can close a real gap.", "The bands have an overlap of 1.79 eV, against an overlap of 1.69 eV without spin–orbit coupling. A narrow gap or an overlap can change much with the method, and these results with it.", "Within 0.3 eV of their top, the valence bands have maxima at a point near k = (0, 0.49, 0.24) (4 valleys). Here k is in the reciprocal axes of the conventional cell. Valleys with a barrier of under 15 meV between them count as one.", "BoltzTraP2 interpolated the bands from 833 k-points that symmetry leaves distinct, and misses further points in and around the overlap by about 18 meV.", "If the real crystal has a gap, even HSE06 may leave it too narrow or closed, since the structure was relaxed without one, which can move the bonds that set it.", "The undoped values hang on the overlap, and the coefficient above all on the assumption that electrons and holes have the same relaxation time. At 600 and 900 K the two sets disagree even in its sign, so the bands alone don't settle it.", "No doping that was calculated gives the coefficient the carriers' own sign, so they have no power factor."]}, "run_times": {"this_property": ["r²SCAN+SOC single point with band energies, 4 runs (6 atoms, 360 k-points): from 16 s (bands at 54 k-points) to 47 s (bands at 261 k-points) on 16 vCPUs (AMD EPYC), summing to 2.4 min.", "BoltzTraP2, band interpolation and Boltzmann transport (6 atoms, 7 bands, 833 irreducible k-points): 37 s on 4 vCPUs (AMD EPYC).", "BoltzTraP2, band interpolation and search for valleys (6 atoms, 7 bands, 833 irreducible k-points): 34 s on 4 vCPUs (AMD EPYC).", "Together these used 43 vCPU-minutes."]}}